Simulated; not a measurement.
{"material": "amorphous Ge₁₆Sb₁₀As₆S₆₈", "nominal_atomic_percent": {"As": 6.0, "Ge": 16.0, "S": 68.0, "Sb": 10.0}, "how_its_cells_were_made": "A learned potential (a NEP) cooled 6 melts of about 100 atoms (starting temperature 1200 K) at 0.7 K/ps, under 0.3 GPa, and another, PET-MAD, annealed them. VASP, in r²SCAN+rVV10 without spin, then relaxed each glass's atoms and volume at 0 K. The melts were cooled under a load, which was chosen to bring six trial glasses near their measured densities. So fast a quench leaves more disorder than a real glass has, and the composition may really crystallise or unmix.", "cell": "Number 3 of 6. One cell's values scatter about the glass's.", "atoms_in_the_cell": {"As": 6, "Ge": 16, "S": 68, "Sb": 10}, "structure": {"method": "A learned potential's quench, last relaxed in r²SCAN+rVV10 by our DFT code.", "cubic_cell_side_angstrom": 14.09, "positions_angstrom": {"As": [[8.47, 12.48, 2.57], [12.11, 12.87, 0.49], [2.83, 8.93, 13.23], [10.9, 1.9, 12.05], [5.62, 13.49, 9.86], [6.81, 6.39, 9.89]], "Ge": [[7.83, 9.77, 0.15], [4.96, 7.96, 7.49], [13.37, 9.25, 4.8], [4.24, 2.0, 2.38], [6.79, 6.62, 13.39], [4.0, 7.66, 4.71], [12.3, 6.84, 6.93], [2.0, 0.91, 6.75], [13.7, 0.96, 12.73], [0.04, 11.86, 2.43], [9.38, 6.84, 1.45], [9.09, 12.46, 5.54], [6.43, 11.08, 7.17], [5.12, 11.23, 12.46], [5.12, 5.48, 2.25], [12.4, 6.13, 10.42]], "S": [[3.26, 13.74, 5.46], [1.04, 10.05, 12.43], [2.37, 6.87, 12.41], [2.12, 1.43, 2.46], [7.48, 13.5, 4.38], [8.49, 10.55, 6.49], [13.32, 13.91, 2.18], [13.22, 8.9, 6.99], [12.8, 1.64, 10.79], [10.11, 13.88, 6.88], [0.68, 7.76, 3.68], [2.12, 11.79, 1.53], [7.79, 8.41, 12.5], [14.03, 11.36, 4.61], [10.28, 13.81, 11.87], [13.58, 4.95, 11.9], [0.32, 13.81, 7.55], [2.34, 2.58, 9.63], [7.12, 1.13, 9.9], [13.27, 5.51, 8.46], [11.37, 7.41, 0.69], [4.6, 2.04, 11.92], [10.36, 12.0, 3.77], [12.69, 10.74, 1.21], [9.89, 5.7, 3.31], [1.72, 1.58, 13.06], [12.48, 8.32, 10.77], [10.11, 6.92, 7.21], [3.68, 3.57, 10.74], [3.36, 5.85, 3.6], [12.08, 2.62, 6.34], [11.4, 8.82, 3.93], [4.68, 3.72, 0.99], [13.28, 4.66, 1.95], [0.87, 5.29, 1.07], [10.26, 5.54, 10.66], [3.52, 12.78, 12.45], [2.88, 8.0, 6.63], [9.46, 11.17, 13.67], [5.21, 2.25, 4.34], [4.37, 9.3, 11.63], [8.54, 2.95, 5.6], [5.96, 5.39, 11.77], [5.92, 9.56, 8.7], [1.85, 8.85, 2.36], [5.2, 7.18, 0.79], [6.48, 13.22, 7.78], [13.65, 11.18, 9.46], [13.6, 2.17, 4.92], [3.49, 9.51, 3.45], [4.73, 6.36, 8.98], [6.6, 2.07, 11.67], [6.93, 5.34, 3.51], [5.01, 0.32, 1.09], [13.71, 12.87, 12.94], [5.94, 10.97, 0.45], [12.13, 1.89, 14.01], [6.76, 11.81, 11.02], [1.22, 2.8, 5.8], [8.2, 8.68, 2.06], [7.47, 4.63, 8.64], [13.08, 5.73, 5.19], [3.56, 1.59, 8.22], [8.38, 5.34, 0.16], [9.13, 0.22, 1.43], [6.05, 7.55, 5.58], [3.24, 11.64, 8.82], [5.03, 10.94, 5.47]], "Sb": [[7.41, 2.92, 3.41], [2.77, 11.48, 6.37], [1.28, 12.91, 9.65], [10.39, 1.41, 5.04], [0.08, 6.83, 13.32], [9.91, 4.73, 8.36], [0.69, 9.13, 10.18], [2.69, 13.97, 0.55], [8.31, 13.36, 13.32], [12.1, 6.61, 3.05]]}}, "density": {"method": "The volume that VASP's r²SCAN+rVV10 gave after the learned potential's quench.", "known_error": "It was about 4% under the measured density in 32 chalcogenide glasses and films.", "g_per_cm3": 2.97}, "thermal_conductivity": {"method": "Calculated by the harmonic theory of Allen and Feldman, in r²SCAN+rVV10 without spin, by our plane-wave PAW DFT code. That relaxed the cell's atoms again at its volume, to 0.003 eV/Å, and found its force constants by perturbation theory, at 300 eV and Γ. They were interpolated to 4×4×4 wavevectors, with the long-ranged forces of the Born charges. A mode's diffusivity sums its couplings to the others by the heat flux, and we gave that sum's delta function a Gaussian's standard deviation of 0.58 meV, which is four spacings of the lower half of the modes. The modes have Bose–Einstein statistics, and the structure is frozen at every temperature. Anharmonicity, the long free paths of sound waves, any electrons' heat and a film's interfaces are left out.", "known_error": "It usually reads low, and it failed its check on changes. For about 35 chalcogenide glasses and films at room temperature, it gave a median of about 0.75 of the measured value, and 0.6 to 1.15 for eight in ten. Most bulk selenides read about 0.7, as did Ge₂Sb₂Te₅, the best-measured film, while one laboratory's films and two Te-rich glasses mostly read high. It followed the changes among bulk Ge–Ga–Se glasses, but among like tellurides it did worse than assuming none. Other temperatures are unchecked, and many such glasses soften or crystallise below 600 K.", "at_300_k_w_per_m_k": 0.181, "along_x_y_and_z_at_300_k_w_per_m_k": [0.194, 0.152, 0.197], "by_temperature_w_per_m_k": {"100 K": 0.148, "150 K": 0.164, "200 K": 0.173, "250 K": 0.178, "300 K": 0.181, "400 K": 0.184, "500 K": 0.186, "600 K": 0.187}}, "dielectric_response": {"method": "Perturbation theory in r²SCAN+rVV10 by our DFT code, on one shifted k-point, with the ions' part from the harmonic modes at Γ. One soft mode can dominate that part in a cell.", "known_error": "These weren't checked against measurements, and defect levels in a quenched cell's gap can inflate them. In 99 chalcogenide cells the electronic constant was a median 6% above that of a method in VASP, and the static one 9%. In this cell, the program warned that the k-points may be too few for this response.", "electronic_dielectric_constant": 5.38, "static_dielectric_constant": 7.96, "mean_born_charges_e": {"As": 1.92, "Ge": 2.68, "S": -1.19, "Sb": 2.68}}, "run_times": ["r²SCAN+rVV10 relaxation, perturbation theory with a field and Allen–Feldman sums in our DFT code (100 atoms): 572 s on 16 vCPUs (AMD EPYC)."]}